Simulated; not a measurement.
{"formula": "Mn5SiC", "space_group": "Cmcm", "property": "orbital make-up of the electronic states", "method": {"name": "r²SCAN, with Löwdin's projections of the states", "program": "our DFT code", "known_error": "In our tests on 61 crystals, our DFT code and VASP agreed within 0.05 eV on a centre and 1 point on a share nine times in ten, but another choice of orbitals often changes a share by 10 to 60% of itself, and typically moves a centre by 0.1 eV, or by 0.3 for an early metal's d and 0.7 for a metal's p."}, "notes": ["Our DFT code projects the states on free atoms' orbitals, made orthogonal by Löwdin's method, and our own script averages over energy, so counts and shares are approximate.", "A shell's centre is the mean energy of the middle 80% of its filled states, over all its element's atoms, and its marks are the means around their 10% and 90% points. Its count includes its share of the bonds, so a formally empty shell has one too.", "Energies are from the Fermi level, and states are counted down to −12 eV, or −17 for Si 3p and C 2p. A shell may have gaps between its marks, so its centre is a mean and needn't be a level. Weight in a distant band can pull a mark far out, and the centre too.", "Densities of states are of both spins, and are converged to about 5%, except beside narrow peaks and in dips. Those at the Fermi level are averaged over about 0.1 eV, so beside a steep edge they take in its tail.", "The rest of the states lies in shells that aren't named, such as most elements' outer s, or in no orbital, as between the atoms. Most metals' empty p shells aren't projected on, so their neighbours' counts and shares take in part of that weight.", "The remaining notes are on the crystal's structure and ground state.", "r²SCAN can give a metal moments that are too large, or that the real one lacks, and can choose the wrong order.", "r²SCAN's large moments on Mn made several metals' volumes over 5% too large in our tests."], "structure": {"cell": {"a": 10.192, "b": 8.13, "c": 7.548}, "sites": [["Mn", "4c", 0, 0.0425, 0.25], ["Mn", "4c", 0, 0.6364, 0.25], ["Mn", "8e", 0.3767, 0, 0], ["Mn", "8g", 0.1244, 0.3197, 0.25], ["Mn", "16h", 0.1475, 0.1628, 0.5595], ["Si", "8g", 0.2487, 0.0785, 0.25], ["C", "8f", 0, 0.3124, 0.0436]], "relaxed_in": "r²SCAN", "starting_structure": "a measured one from the Crystallography Open Database"}, "values": {"filled_shells": {"Mn 3d": {"electrons_per_atom": 5.8, "centre_eV": -2.75, "lower_mark_eV": -5.2, "upper_mark_eV": -0.8}, "Si 3p": {"electrons_per_atom": 3.3, "centre_eV": -4.48, "lower_mark_eV": -6.7, "upper_mark_eV": -1.9}, "C 2p": {"electrons_per_atom": 3.5, "centre_eV": -5.2, "lower_mark_eV": -6.9, "upper_mark_eV": -2.2}}, "states_at_the_fermi_level_per_eV_per_atom": 0.56, "mean_states_per_eV_per_atom_in_ranges_from_the_fermi_level": {"−1.5 to 0 eV": 0.71, "−0.3 to 0 eV": 0.46, "0 to 0.3 eV": 0.54, "0 to 1.5 eV": 0.82}, "shares_at_the_fermi_level_percent": {"Mn 3d": 83, "Si 3p": 4, "C 2p": 4, "the rest": 9}, "states_at_the_fermi_level_per_eV_per_atom_of_its_element": {"Mn 3d": 0.65, "Si 3p": 0.17, "C 2p": 0.15}}, "ground_state": {"method": "r²SCAN", "program": "our DFT code", "energy_above_hull_meV_per_atom": 15, "magnetic_order": "ferrimagnetic"}, "notes_on_the_results": {"notes": ["Within 1.5 eV of the Fermi level the density of states, per eV and atom and averaged over about 0.1 eV, is highest (1.07) at the lower end of that range. Within 1.5 eV of the Fermi level it is lowest (0.40) at −0.25 eV.", "The remaining notes are on the crystal's structure and ground state.", "The crystal's relaxation began in space group Cmc2_1 with 28 atoms in the primitive cell, and ended within 0.03 Å of the higher symmetry of space group Cmcm."]}, "run_times": {"this_property": ["Our DFT code, r²SCAN single point with density of states (28 atoms, 180 k-points, 1,089-point k-mesh for the density of states, spin-polarised): 4.2 min on 16 vCPUs (AMD EPYC)."]}}